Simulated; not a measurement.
{"formula": "CsInTe2", "space_group": "C2/c", "property": "relaxed structure and ground state", "method": {"name": "LAK", "program": "VASP 6.6.1", "in_general": "The crystal is relaxed with density functional theory in VASP, a plane-wave PAW code, using LAK, a meta-GGA functional, with spin. DFT starts from a learned potential's guess (PET-MAD or PET-OMat) where that lies near the starting structure, and from the starting structure too where the guess goes far. A few collinear magnetic orders are tried wherever a moment survives, and the relaxation keeps the starting symmetry unless such an order lowers it. All this is at 0 K, for perfectly ordered crystals, without zero-point energy, spin–orbit coupling, a Hubbard U or long-range dispersion forces. VASP gives the energies, forces and stresses, and our own optimiser moves the atoms and the cell, with the stress corrected for the finite cutoff.", "caveats": ["Spin–orbit coupling, which is left out, may narrow this gap. In our tests on 257 tellurides, pooled over methods from PBE and r²SCAN to hybrids and G₀W₀, it took 0.2 eV off the gap in the median, and up to 0.6."]}, "values": {"volume_Å3_per_atom": 46.11, "density_g_per_cm3": 4.53, "formation_energy_eV_per_atom": -0.939, "band_gap_eV": 1.85, "least_direct_gap_eV": 1.85, "magnetic_order": "none"}, "structure": {"cell": {"a": 12.772, "b": 12.766, "c": 18.357, "beta": 99.6}, "sites": [["Cs", "8f", 0.0339, 0.1844, 0.3942], ["Cs", "8f", 0.2169, 0.4347, 0.1122], ["In", "8f", 0.1036, 0.1915, 0.664], ["In", "8f", 0.1454, 0.4406, 0.8355], ["Te", "4e", 0, 0.4208, 0.25], ["Te", "4e", 0, 0.9471, 0.25], ["Te", "8f", 0.0441, 0.3167, 0.9327], ["Te", "8f", 0.2062, 0.0654, 0.5676], ["Te", "8f", 0.2369, 0.1843, 0.2503]], "relaxed_in": "LAK", "starting_structure": "a measured one from the Crystallography Open Database", "before_relaxation": {"space_group": "C2/c", "cell": {"a": 12.355, "b": 12.362, "c": 18.105, "beta": 99.89}, "sites": [["Cs", "8f", 0.0361, 0.1874, 0.3966], ["Cs", "8f", 0.2154, 0.4372, 0.1108], ["In", "8f", 0.1031, 0.1877, 0.6654], ["In", "8f", 0.1458, 0.4369, 0.8336], ["Te", "4e", 0, 0.4222, 0.25], ["Te", "4e", 0, 0.9527, 0.25], ["Te", "8f", 0.0461, 0.3127, 0.9304], ["Te", "8f", 0.2049, 0.0614, 0.5698], ["Te", "8f", 0.235, 0.1878, 0.2507]]}}, "measured": ["Measured at an unlisted temperature: a = 12.355 Å, b = 12.362 Å, c = 18.105 Å and β = 99.89° (Lin et al., Inorganic Chemistry, 2013; COD 4336326). The relaxed volume is 8.3% larger. In the measured cell, the relaxed fractional coordinates put every atom within 0.08 Å of its measured place."], "notes_on_the_results": {"notes": ["Relaxed CsInTe₂: space group C2/c, 32 atoms in the primitive cell, 46.11 Å³ per atom, 4.53 g/cm³", "Neighbours: Cs1 has 8 Te (6 at 3.87 to 4.00 and 2 at 4.56 to 4.58 Å) and 2 Cs at 4.51 and 4.52 Å. Cs2 has 8 Te (6 at 3.95 to 4.06 and 2 at 4.58 to 4.60 Å) and 2 Cs at 4.51 and 4.52 Å. In1 and In2 have 4 Te at 2.84 to 2.86 Å [InTe₄ tetrahedron, angles 104 to 114°]. Te1, Te2 and Te5 have 2 In at 2.84 Å (103° apart) and 4 Cs at 3.99 to 4.06 Å. Te3 and Te4 have 2 In at 2.85 to 2.86 Å (104 to 105° apart) and 4 Cs (2 at 3.87 to 3.97 and 2 at 4.56 to 4.60 Å).", "Formation energy: −0.939 eV per atom, from bcc Cs (space group Im-3m), tetragonal In (space group I4/mmm) and trigonal Te (space group P3_121).", "Magnetism: no moments survive from a start with parallel spins.", "Band gap (LAK): 1.85 eV, direct, at Γ. Spin–orbit coupling, which is left out, may narrow this gap. In our tests on 257 tellurides, pooled over methods from PBE and r²SCAN to hybrids and G₀W₀, it took 0.2 eV off the gap in the median, and up to 0.6."]}, "run_times": {"this_calculation": ["The learned potential PET-MAD, first guess at the structure, which DFT may not use (32 atoms): 13 s on 4 vCPUs (AMD EPYC).", "VASP, LAK single point (32 atoms, 4 k-points, spin-polarised, light settings): 9.8 min on 16 vCPUs (AMD EPYC).", "The learned potential PET-OMat, finite-difference Hessian to precondition DFT's relaxation, 2 runs (32 atoms): 9 to 11 s each on 4 vCPUs (Intel Xeon).", "VASP, LAK relaxation (32 atoms, 4 k-points, 10 steps): 73 min on 16 vCPUs (AMD EPYC).", "VASP, LAK relaxation (32 atoms, 16 k-points, 6 steps): 38 min on 32 vCPUs (AMD EPYC).", "VASP, LAK single point with band energies (32 atoms, 9 k-points, bands at 102 k-points): 4.5 h on 16 vCPUs (Intel Xeon).", "Together these used 115 vCPU-hours."]}}